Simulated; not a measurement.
{"formula": "SrAg2AlSe4", "space_group": "I222", "property": "plasma frequency and Fermi velocity", "method": {"name": "r²SCAN+rVV10", "program": "The DFT code and BoltzTraP2 26.3.1", "known_error": "In our tests on 28 metals, its plasma frequencies missed the measured ones by 13% in the median and were mostly too high, most of all in the magnets Fe and FeSn, at 1.7 and 2.6 times the measured."}, "notes": ["BoltzTraP2 interpolated the bands from 216 irreducible k-points. The sums over the Fermi surface are at 300 K, without spin–orbit coupling. The plasma frequency is Drude's, unscreened. All electrons are taken to have one mean free path λ, which isn't calculated. Correlations that make electrons heavier are left out."], "structure": {"cell": {"a": 7.033, "b": 7.08, "c": 7.778}, "sites": [["Ag", "4i", 0, 0, 0.3052], ["Sr", "2b", 0.5, 0, 0], ["Al", "2d", 0, 0.5, 0], ["Se", "8k", 0.1975, 0.2988, 0.169]], "relaxed_in": "r²SCAN+rVV10", "starting_structure": "a calculated one from the Alexandria database"}, "values": {"plasma_frequency_eV": 2.15, "rms_fermi_velocity_1e5_m_per_s": 3.46, "resistivity_times_mean_free_path_1e-16_ohm_m2": 42.0, "lowest_plasma_frequency_eV": 1.91, "highest_plasma_frequency_eV": 2.43, "resistivity_times_mean_free_path_along_best_axis_1e-16_ohm_m2": 32.8, "resistivity_times_mean_free_path_along_worst_axis_1e-16_ohm_m2": 50.3}, "ground_state": {"method": "r²SCAN+rVV10", "program": "dft", "energy_above_hull_meV_per_atom": 27, "magnetic_order": "none"}, "notes_on_the_results": {"notes": ["The plasma frequency is 2.43 eV along a, 2.07 along b and 1.91 along c, with a root mean square of 2.15. On their own k-mesh, these sums have 0.36 states per eV and atom at the Fermi level.", "The resistivity times λ is 32.8 × 10⁻¹⁶ Ω m² along a, 47.6 along b and 50.3 along c, with a harmonic mean of 42.0."]}, "run_times": {"this_property": ["r²SCAN+rVV10 single point with band energies, 3 runs (8 atoms, 256 k-points): from 11 s (bands at 74 k-points) to 27 s (bands at 320 k-points) on 16 vCPUs (AMD EPYC), summing to 56 s.", "BoltzTraP2, band interpolation and Boltzmann transport, 2 runs (8 atoms, 2 bands): 3 s (74 irreducible k-points) and 3 s (216 irreducible k-points) on 4 vCPUs (AMD EPYC).", "Together these used 15 vCPU-minutes."]}}